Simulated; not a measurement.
{"formula": "Ti2Rh2Zn", "space_group": "Immm", "property": "electric field gradients and quadrupole couplings", "method": {"name": "r²SCAN", "program": "dft", "known_error": "In our tests on 74 crystals, 83 quadrupole couplings of various elements lay typically 10% from the measured ones, and within 25% four times in five, though small ones can be far off."}, "notes": ["The gradients are for atoms at rest. Vzz is the tensor's principal value of largest size. A coupling is the size of eQVzz/h, for the isotope's tabulated quadrupole moment Q (Stone, IAEA, INDC(NDS)-0833, 2021)."], "caution": "Some of these results are doubtful; see the notes after them.", "values": {"sites": {"Ti": {"Vzz_1e21_V_per_m2": -0.82, "asymmetry": 0.19, "isotope": "49Ti", "quadrupole_coupling_size_MHz": 4.87, "highest_NQR_line_MHz": 1.04}, "Rh": {"Vzz_1e21_V_per_m2": 15.1, "asymmetry": 0.21}, "Zn": {"Vzz_1e21_V_per_m2": 9.29, "asymmetry": 0.77, "Vzz_axis": "along c", "isotope": "67Zn", "quadrupole_coupling_size_MHz": 27.4, "highest_NQR_line_MHz": 7.53}}}, "structure": {"cell": {"a": 4.2, "b": 5.415, "c": 6.783}, "sites": [["Ti", "4i", 0, 0, 0.303], ["Rh", "4g", 0, 0.2636, 0], ["Zn", "2b", 0, 0.5, 0.5]], "relaxed_in": "r²SCAN", "starting_structure": "a calculated one from the Alexandria database"}, "ground_state": {"method": "r²SCAN", "program": "dft", "energy_above_hull_meV_per_atom": 172, "magnetic_order": "none"}, "notes_on_the_results": {"notes": ["At Ti and Rh, a coarser mesh of k-points may change the gradient by up to a quarter, or by 0.04 × 10²¹ V/m² where it is small."]}, "run_times": {"this_property": ["r²SCAN single point with electric field gradients (5 atoms, 5,120 k-points): 26 s on 16 vCPUs (Intel Xeon).", "r²SCAN single point with electric field gradients (5 atoms, 2,592 k-points): 34 s on 4 vCPUs (Intel Xeon).", "Together these used 9.2 vCPU-minutes."]}}